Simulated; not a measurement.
{"formula": "Ba2NdNbO6", "space_group": "Fm-3m", "property": "band gap", "method": {"name": "HSE06, without phonons or spin–orbit coupling", "program": "our DFT code"}, "notes": ["Real 4f levels can lie within the gap, and absorb light below it.", "The remaining notes are on the crystal's structure and ground state.", "A real form can lie above another if it is made at high pressure or temperature. DFT can also misrank two forms, as r²SCAN puts rutile above anatase, and hcp Co above bcc.", "Nd is calculated as trivalent, with its 4f electrons held in the core, so their moment and levels are left out. Its PAW file is pslibrary's, regenerated with an added f projector that was set by agreement with VASP."], "caution": "The crystal's structure or ground state is in some doubt; see the notes after the results.", "structure": {"cell": {"a": 8.631}, "sites": [["Ba", "8c", 0.25, 0.25, 0.25], ["Nd", "4a", 0, 0, 0], ["Nb", "4b", 0.5, 0.5, 0.5], ["O", "24e", 0.2691, 0, 0]], "relaxed_in": "r²SCAN", "starting_structure": "a calculated one from the Materials Project"}, "values": {"band_gap_eV": 4.45, "gap_type": "direct", "valence_top_at": "Γ", "conduction_bottom_at": "Γ", "least_direct_gap_eV": 4.45}, "measured": ["Measured on Ba2NdNbO6 (C2/m): band gap 3.9 eV (nanostructure, UV-visible absorption)."], "ground_state": {"method": "r²SCAN", "program": "our DFT code", "energy_above_hull_meV_per_atom": 17, "band_gap_eV": 3.5, "magnetic_order_without_4f_moments": "none"}, "notes_on_the_results": {"notes": ["The remaining notes are on the crystal's structure and ground state.", "The crystal lies 17 meV per atom above another structure of this formula, a measured one (COD 1528499) in space group C2/m."], "on_the_method": {"known_error": "In our tests on 35 oxides of early transition metals to which it gave over 4 eV, HSE06's gap was always wider than the measured one, mostly an edge of absorption, by 1.0 eV on average."}}, "run_times": {"this_property": ["Our DFT code, HSE06 single point with band energies (10 atoms, 3×3×3 k-mesh, bands at 4 k-points): 29 s on 16 vCPUs (AMD EPYC)."]}}